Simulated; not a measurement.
{"step": "Si3H8* + Br* → SiH3SiH2SiH2* + HBr*", "face": "tetragonal MoSi₂(110)", "about": "Part of a network of reactions for the thermal atomic layer deposition of MoSi2 on itself. The slab was cut from the crystal at rev-vdW-DF2's lattice (a = 3.215, c = 7.867 Å), and is 6.8 Å thick, with its lowest 50% of atoms held and Mo and Si outermost. In rev-vdW-DF2 its surface energy is 8% above that of the lowest face that was tried, (112), at chemical potentials midway between those of the film's equilibria with its two neighbouring solids. In rev-vdW-DF2's tests of this slab with Cl, CO and an adatom, a finer k-mesh than the energies' moved an energy of adsorption by up to 0.005 eV (0.2%), a wider cell (where the site was the same) by 0.007 eV (0.3%), and more held layers by 0.04 eV (2.1%), where the percentages are of those energies' mean size. The film is taken to be this form of the crystal, though it may grow in another, or be amorphous.", "method": "Plane-wave PAW DFT in our DFT code. rev-vdW-DF2 made the structures and vibrations, from starts that learned potentials proposed, and r²SCAN+rVV10, optB88-vdW and RPBE are single points on those structures. optB88-vdW is close kin to rev-vdW-DF2, so their agreement shows little, and RPBE has no dispersion, so it binds large fragments too weakly. A star marks what is adsorbed. Each fragment is alone in its cell on a clean face, where a film that grows is crowded and rough. Energies are electronic, with no zero-point energy unless they say so. The slab is Mo28Si56, with its lowest 42 atoms held, in a cell of 1.25 nm² by 22.5 Å, with a dipole correction. Its k-mesh is 2×2 shifted for structures and 3×3 for energies, which are extrapolated from a Gaussian smearing of 0.2 eV. Each energy had a search for lower electronic states. rev-vdW-DF2's also tested for a magnet, and the other methods have spin only where it found one. Wavenumbers are with the slab held still, so by the reduced mass the stretch of a bond to one of its atoms is too low, by up to about half where that atom is much the lighter. Reactants and products are each at their lowest found, and apart, from runs that aren't among those timed here. For a metal complex that any cycle doses, a whole silane, H2, O2, O3 and N2O, that is only among the forms in which it lands from the gas. Atoms count as bonded within 1.22 times the sum of their covalent radii plus 0.1 Å, and hollows of different stacking aren't told apart.", "search": "The learned potential PET-MAD began 18 scans and 40 guesses with the bonds half made, and refined the lowest, which it also tried at 24 other places. Another learned potential climbed from 32 copies of the lowest tops. DFT tried 1 of the lowest paths, and a lower one may exist. Moves between sites and conformers are taken to be faster than the step. One calculator jumped between all these structures, which is the likely cause of any warning on its trajectory's energy.", "known_errors": ["Against 15 barriers of small molecules on Ru, Rh, Ir and NiAl, derived from measurements (three are those of functionals that match molecular beams, one of them RPBE), the mean absolute error was 0.41 eV (46% of the mean size) in rev-vdW-DF2, 0.50 (55%) in r²SCAN+rVV10, 0.35 (39%) in optB88-vdW and 0.16 (18%) in RPBE. On average rev-vdW-DF2 put the 7 from the gas 0.56 eV (77%) too low, the 5 splittings on the surface 0.29 eV (31%) too low and the 3 recombinations 0.28 eV (22%) too high. In rev-vdW-DF2, 29 differences between them of over 0.2 eV (0.87 on average) were 58% off, and 86% had the right sign. So rev-vdW-DF2 missed our pass mark (0.2 eV and 25%, with differences under 50% off and 85% right in sign). RPBE met it. Trends between faces are barely tested. No measured case had a halogen, a precursor or a large ligand, or was on Mo or a silicide.", "A random 162 steps were searched again on PET-MAD alone, about three times as hard and from another seed. In rev-vdW-DF2 its top was over 0.1 eV lower (about 14% of a typical barrier) in 24, and that much higher in 11. Only 10 of the lower ones were converged saddles that lead to the products, and those were at most 0.5 eV lower.", "As a test of the program alone, VASP made r²SCAN+rVV10 single points on the same structures for 1099 steps of smaller fragments without spin. Its barriers differed from our DFT code's by a mean 0.004 eV (0.6% of their mean size), and by at most 0.03."], "outcome": "The top is a saddle that was converged on DFT's forces, with a negative curvature along its mode. DFT relaxations from its two sides gave the structures before and after it. Those could stop at 0.05 eV/Å, so either may be a shelf and no true minimum.", "top_above_the_reactants_eV": {"rev-vdW-DF2": 1.15, "r²SCAN+rVV10": 1.28, "optB88-vdW": 1.18, "RPBE": 1.21, "range": "0.13 eV, 11% of their mean size (0.13 eV without RPBE)"}, "reaction_energy_eV": {"rev-vdW-DF2": 1.1, "r²SCAN+rVV10": 1.09, "optB88-vdW": 1.21, "RPBE": 1.12, "range": "0.12 eV, 11% of their mean size (0.12 eV without RPBE)", "signs": "agree"}, "rates": {"about": "By transition-state theory, at kT/h over the highest in free energy of the top and the two sides, with no tunnelling, diffusion or count of equivalent paths. Where two fragments meet, a constant is per site, and is to be multiplied by both coverages. The adsorbate's atoms vibrate harmonically on a rigid slab, with imaginary modes and those under 50 cm⁻¹ raised to that, which understates the entropy of what is loosely bound.", "°C": [200, 300, 400], "forward": {"rev-vdW-DF2_zero_point_change_to_the_top_eV": -0.08, "rev-vdW-DF2_prefactor_over_the_top_at_300_°C_per_s": "7.2e+12", "log10_rate_constant_per_s": {"rev-vdW-DF2": [1.4, 3.5, 4.9], "r²SCAN+rVV10": [0.1, 2.4, 4.0], "optB88-vdW": [1.1, 3.2, 4.7], "RPBE": [0.8, 2.9, 4.5], "range": [1.3, 1.1, 0.9], "range_without_RPBE": [1.3, 1.1, 0.9]}}, "backward": {"rev-vdW-DF2_zero_point_change_to_the_top_eV": -0.04, "rev-vdW-DF2_prefactor_over_the_top_at_300_°C_per_s": "2.1e+12", "log10_rate_constant_per_s": {"rev-vdW-DF2": [12.1, 12.2, 12.2], "r²SCAN+rVV10": [10.7, 11.0, 11.2], "optB88-vdW": [13.0, 12.9, 12.8], "RPBE": [11.7, 11.8, 11.9], "range": [2.3, 1.9, 1.6], "range_without_RPBE": [2.3, 1.9, 1.6]}}}, "in_rev-vdW-DF2": {"apart": {"Si3H8*": "Si to 1 Mo and 1 Si (×2); H to 1 Mo (×3); Si to 1 Mo and 2 Si", "Br*": "Br to 1 Mo", "HBr*": "Br to 1 Mo", "SiH3SiH2SiH2*": "Si to 1 Mo and 2 Si (×2); H to 1 Mo (×3); Si to 1 Mo and 1 Si"}, "along_the_path": {"before": {"eV_against_the_top_on_the_structures_mesh": -1.04, "parting_Si8–H11_Å": 1.5, "forming_H11–Br12_Å": 3.34, "bonded": "Si to 1 Mo and 1 Si (×2); H to 1 Mo (×3); Si to 1 Mo and 2 Si; Br to 1 Mo"}, "top": {"eV_against_the_top_on_the_structures_mesh": 0.0, "parting_Si8–H11_Å": 2.37, "forming_H11–Br12_Å": 1.49, "bonded": "Si to 1 Mo; H to 1 Mo (×3); Si to 1 Mo and 1 Si; Si to 1 Mo and 2 Si; Br to 1 Mo"}, "after": {"eV_against_the_top_on_the_structures_mesh": -0.05, "parting_Si8–H11_Å": 2.58, "forming_H11–Br12_Å": 1.49, "bonded": "Si to 1 Mo; H to 1 Mo (×3); Si to 1 Mo and 1 Si; Si to 1 Mo and 2 Si; Br to 1 Mo"}}, "at_the_top": {"bonds_to_the_slab_Å": {"Si1–Mo(s)": [2.65], "H3–Mo(s)": [1.79], "Si5–Mo(s)": [2.66], "Si5–Si(s)": [2.71], "H7–Mo(s)": [1.8], "Si8–Si(s)": [2.38, 2.83], "Si8–Mo(s)": [2.56], "H9–Mo(s)": [1.8], "Br12–Mo(s)": [2.74]}, "own_bonds_Å": {"Si1–H2": 1.51, "Si1–H3": 1.79, "Si1–H4": 1.51, "Si1–Si5": 2.39, "Si5–H6": 1.51, "Si5–H7": 1.78, "Si5–Si8": 2.39, "Si8–H9": 1.8, "Si8–H10": 1.52, "H11–Br12": 1.49}, "bader_charge_e": -0.72, "bader_charges_e": {"Si1": 1.5, "Si5": 0.92, "Si8": 0.72, "Br12": -0.16}, "work_function_eV": {"clean": 4.45, "with_it": 4.62}, "d_band_centre_of_the_bonded_atoms_when_clean_eV": -0.11, "largest_move_of_a_slab_atom_Å": 0.18, "wavenumbers_cm-1": "155i 43 93 107 120 135 157 186 200 223 295 323 333 338 356 386 398 410 492 532 610 634 668 700 819 835 883 895 1591 1620 1640 1878 1993 2012 2044 2049", "structure_Å": "Si1 0.00 0.00 2.38; H2 -1.31 0.43 3.00; H3 0.33 1.59 1.62; H4 1.05 0.36 3.41; Si5 0.24 -2.38 2.27; H6 -0.04 -3.01 3.62; H7 -0.82 -3.68 1.69; Si8 2.59 -2.77 2.04; H9 4.07 -1.80 1.72; H10 3.31 -3.21 3.31; H11 2.53 -5.05 2.72; Br12 2.78 -6.52 2.66; Mo(s) 0.34 0.97 -0.06; Si(s) 1.24 -1.43 -0.06; Mo(s) -0.51 -3.41 -0.06; Si(s) 2.07 -4.09 0.13; Mo(s) 3.80 -1.93 -0.06; Mo(s) 2.94 -6.48 -0.07"}}, "notes": ["In optB88-vdW the top lies below the reactants or the products, so the barrier is only the rise to the higher of those."], "run_times": ["a search for a fragment's poses with the learned potential PET-MAD (95 atoms): 1,350 s on 16 vCPUs (AMD EPYC).", "a search for a step's saddles with the learned potential PET-MAD (96 atoms): 2,530 s on 16 vCPUs (AMD EPYC).", "rev-vdW-DF2 search for a saddle and its ends in our DFT code, with the learned potential PET-MAD choosing the steps (96 atoms): 4,499 s on 16 vCPUs (Intel Xeon).", "rev-vdW-DF2 relaxation of a slab in our DFT code (84 atoms): 23 s on 16 vCPUs (AMD EPYC).", "rev-vdW-DF2 single point on a slab in our DFT code, with a search for lower electronic states, 3 runs (84 to 96 atoms): 35 to 389 s each on 16 vCPUs (AMD EPYC, Intel Xeon).", "r²SCAN+rVV10 single point on a slab in our DFT code, with a search for lower electronic states, 2 runs (84 to 96 atoms): 146 to 251 s each on 16 vCPUs (AMD EPYC, Intel Xeon).", "optB88-vdW single point on a slab in our DFT code, with a search for lower electronic states, 2 runs (84 to 96 atoms): 28 to 63 s each on 16 vCPUs (AMD EPYC, Intel Xeon).", "RPBE single point on a slab in our DFT code, with a search for lower electronic states, 2 runs (84 to 96 atoms): 101 to 178 s each on 16 vCPUs (Intel Xeon).", "searches for saddles and their ends with a learned potential, and not DFT (96 atoms): 27 s on one shared H100.", "rev-vdW-DF2 force constants of an adsorbate by finite differences in our DFT code, 2 runs (96 atoms): 314 to 422 s each on 16 vCPUs (AMD EPYC)."]}